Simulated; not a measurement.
{"formula": "C8H24N2O4S", "space_group": "P4_2/nmc", "property": "effective masses", "method": {"name": "r²SCAN+rVV10 without spin–orbit coupling or phonons, as the bare bands' conductivity masses, averaged over each edge's carriers at 300 K", "program": "The DFT code and BoltzTraP2 26.3.1"}, "notes": ["A carrier's mass is the harmonic mean over directions.", "The distance to the next band is the least at one k-point, among the states within 0.1 eV of the edge.", "A density-of-states mass gives the effective density of states at 300 K, and can lie under the conductivity mass where a band isn't parabolic.", "The remaining notes are on the crystal's structure and ground state.", "In a crystal of molecules, the gap in r²SCAN+rVV10 was typically 35 to 45% narrower than by G₀W₀ in our tests."], "caution": "Some of these results are doubtful; see the notes after them.", "values": {"electron_mass_mₑ": 0.99, "electron_masses_by_direction_mₑ": {"in the ab plane": 0.95, "along c": 1.1}, "electron_density_of_states_mass_mₑ": 0.97, "effective_density_of_conduction_states_at_300_K_per_cm3": 2.4e+19, "conduction_bottom_at": "Γ", "distance_to_the_next_conduction_band_eV": 0.38, "hole_mass_mₑ": 37, "hole_masses_by_direction_mₑ": {"in the ab plane": 49, "along c": 25}, "hole_density_of_states_mass_mₑ": 24, "effective_density_of_valence_states_at_300_K_per_cm3": 3e+21, "valence_top_at": "Γ", "distance_to_the_next_valence_band_eV": 0.0}, "structure": {"origin_choice": 2, "cell": {"a": 7.384, "c": 10.864}, "sites": [["C", "8g", 0.25, 0.0851, 0.6396], ["C", "8g", 0.25, 0.085, 0.9803], ["H", "8g", 0.25, 0.5321, 0.5787], ["H", "8g", 0.25, 0.5339, 0.0396], ["H", "16h", 0.0894, 0.1281, 0.1963], ["H", "16h", 0.0915, 0.1286, 0.4235], ["O", "8g", 0.25, 0.5855, 0.329], ["N", "4d", 0.25, 0.25, 0.0601], ["S", "2a", 0.75, 0.25, 0.75]], "relaxed_in": "r²SCAN+rVV10", "starting_structure": "a measured one from the Crystallography Open Database"}, "ground_state": {"method": "r²SCAN+rVV10", "program": "dft", "energy_above_hull_meV_per_atom": 127, "magnetic_order": "none"}, "notes_on_the_results": {"notes": ["A check of the slopes at some points suggests that the interpolation makes the holes about 11% too heavy.", "The remaining notes are on the crystal's structure and ground state.", "Its volume ends 5% smaller than in the measured structure from which it began. The calculation leaves out thermal and zero-point expansion."], "on_the_method": {"known_error": "We have no test on crystals of molecules or on bands as narrow as its holes', whose masses depend strongly on the functional, and whose real carriers often hop as small polarons."}}, "run_times": {"this_property": ["r²SCAN+rVV10 single point with band energies, 6 runs (78 atoms, 3×3×3 k-mesh): from 7 s (bands at 13 k-points) to 63 s (bands at 320 k-points) on 16 vCPUs, summing to 3.0 min.", "BoltzTraP2, band interpolation and Boltzmann transport (78 atoms, 8 bands, 152 irreducible k-points): 5 s on 4 vCPUs (AMD EPYC).", "Together these used 49 vCPU-minutes."]}}